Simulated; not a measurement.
{"formula": "Sr7NbSi2N9", "space_group": "P2_1/m", "property": "electric field gradients and quadrupole couplings", "method": {"name": "r²SCAN", "program": "dft", "known_error": "In our tests on 74 crystals, 83 quadrupole couplings of various elements lay typically 10% from the measured ones, and within 25% four times in five, though small ones can be far off."}, "notes": ["The gradients are for atoms at rest. Vzz is the tensor's principal value of largest size. A coupling is the size of eQVzz/h, for the isotope's tabulated quadrupole moment Q (Stone, IAEA, INDC(NDS)-0833, 2021). A site's number counts its element's sites in the structure's order.", "The remaining notes are on the crystal's structure and ground state.", "The gap in r²SCAN is typically 20 to 30% too narrow, by our tests."], "caution": "Some of these results are doubtful; see the notes after them.", "values": {"sites": {"Sr1": {"Vzz_1e21_V_per_m2": 15.0, "asymmetry": 0.97, "isotope": "87Sr", "quadrupole_coupling_size_MHz": 110, "highest_NQR_line_MHz": 16.9}, "Sr2": {"Vzz_1e21_V_per_m2": -8.37, "asymmetry": 0.73, "isotope": "87Sr", "quadrupole_coupling_size_MHz": 61.7, "highest_NQR_line_MHz": 9.83}, "Sr3": {"Vzz_1e21_V_per_m2": -5.05, "asymmetry": 0.81, "isotope": "87Sr", "quadrupole_coupling_size_MHz": 37.3, "highest_NQR_line_MHz": 5.87}, "Sr4": {"Vzz_1e21_V_per_m2": 11.4, "asymmetry": 0.11, "isotope": "87Sr", "quadrupole_coupling_size_MHz": 84.1, "highest_NQR_line_MHz": 14.0}, "Nb": {"Vzz_1e21_V_per_m2": 12.0, "asymmetry": 0.16, "Vzz_axis": "at 13° to its shortest bond (to N)", "isotope": "93Nb", "quadrupole_coupling_size_MHz": 92.6, "highest_NQR_line_MHz": 15.4}, "Si1": {"Vzz_1e21_V_per_m2": 2.66, "asymmetry": 0.55}, "Si2": {"Vzz_1e21_V_per_m2": 2.69, "asymmetry": 0.42}, "N1": {"Vzz_1e21_V_per_m2": 1.39, "asymmetry": 0.96, "isotope": "14N", "quadrupole_coupling_size_MHz": 0.685, "highest_NQR_line_MHz": 0.677}, "N2": {"Vzz_1e21_V_per_m2": -1.61, "asymmetry": 0.57, "isotope": "14N", "quadrupole_coupling_size_MHz": 0.797, "highest_NQR_line_MHz": 0.712}, "N3": {"Vzz_1e21_V_per_m2": 1.36, "asymmetry": 0.94, "isotope": "14N", "quadrupole_coupling_size_MHz": 0.671, "highest_NQR_line_MHz": 0.661}, "N4": {"Vzz_1e21_V_per_m2": 1.8, "asymmetry": 0.68, "isotope": "14N", "quadrupole_coupling_size_MHz": 0.892, "highest_NQR_line_MHz": 0.821}, "N5": {"Vzz_1e21_V_per_m2": 1.88, "asymmetry": 0.85, "isotope": "14N", "quadrupole_coupling_size_MHz": 0.928, "highest_NQR_line_MHz": 0.893}, "N6": {"Vzz_1e21_V_per_m2": 1.13, "asymmetry": 0.75, "isotope": "14N", "quadrupole_coupling_size_MHz": 0.561, "highest_NQR_line_MHz": 0.525}}}, "structure": {"cell": {"a": 6.382, "b": 10.314, "c": 9.473, "beta": 90.46}, "sites": [["Sr", "2e", 0.1007, 0.25, 0.205], ["Sr", "4f", 0.0721, 0.5824, 0.1676], ["Sr", "4f", 0.2486, 0.0796, 0.5068], ["Sr", "4f", 0.431, 0.5521, 0.8312], ["Nb", "2e", 0.7163, 0.25, 0.438], ["Si", "2e", 0.3265, 0.25, 0.9334], ["Si", "2e", 0.5402, 0.25, 0.7193], ["N", "2e", 0.2608, 0.25, 0.7461], ["N", "2e", 0.4577, 0.25, 0.3376], ["N", "2e", 0.6067, 0.25, 0.9045], ["N", "4f", 0.1257, 0.605, 0.6521], ["N", "4f", 0.2357, 0.1066, 0.0127], ["N", "4f", 0.3682, 0.616, 0.3709]], "relaxed_in": "r²SCAN", "starting_structure": "a guess, made by putting other elements into another crystal's structure, and relaxing or resizing it with learned potentials"}, "ground_state": {"method": "r²SCAN", "program": "dft", "energy_above_hull_meV_per_atom": 0, "magnetic_order": "none"}, "notes_on_the_results": {"notes": ["By Löwdin's projections, Nb's d orbitals hold 3.53 electrons, and dxy + dx²−y² − (dxz + dyz)/2 − dz² is −0.03, with z along the axis of Vzz. These counts move charge from anions to cations, so they compare only between sites with like neighbours, and to about 0.03 electron. A positive imbalance makes Vzz more positive, but uneven p orbitals, which aren't counted, often outweigh it.", "Where the asymmetry is near 1, Vzz's sign and axis say little."]}, "run_times": {"this_property": ["r²SCAN single point with electric field gradients (38 atoms, 60 k-points): 17 s on 16 vCPUs (AMD EPYC).", "r²SCAN single point (38 atoms, 60 k-points): 24 s on 16 vCPUs (AMD EPYC).", "Together these used 11 vCPU-minutes."]}}